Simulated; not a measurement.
{"material": "amorphous Ge₁₅P₁₀Se₄₀Te₃₅", "nominal_atomic_percent": {"Ge": 15.0, "P": 10.0, "Se": 40.0, "Te": 35.0}, "how_its_cells_were_made": "A learned potential (a NEP) cooled 6 melts of about 100 atoms (starting temperature 1200 K) at 0.7 K/ps, under 0.3 GPa, and another, PET-MAD, annealed them. VASP, in r²SCAN+rVV10 without spin, then relaxed each glass's atoms and volume at 0 K. The melts were cooled under a load, which was chosen to bring six trial glasses near their measured densities. So fast a quench leaves more disorder than a real glass has, and the composition may really crystallise or unmix.", "cell": "Number 1 of 6. One cell's values scatter about the glass's.", "atoms_in_the_cell": {"Ge": 15, "P": 10, "Se": 40, "Te": 35}, "structure": {"method": "A learned potential's quench, last relaxed in r²SCAN+rVV10 by our DFT code.", "cubic_cell_side_angstrom": 14.808, "positions_angstrom": {"Ge": [[14.52, 10.94, 14.54], [10.18, 0.43, 5.74], [0.1, 4.84, 9.06], [1.34, 5.64, 11.81], [0.95, 4.58, 0.25], [5.37, 2.06, 10.37], [4.02, 1.82, 6.99], [2.9, 14.3, 9.39], [10.04, 5.75, 3.4], [8.94, 7.44, 10.16], [13.52, 10.42, 8.97], [11.66, 0.03, 12.11], [11.91, 2.99, 10.2], [14.39, 11.59, 2.75], [1.17, 11.68, 11.17]], "P": [[11.27, 7.28, 9.7], [1.97, 4.51, 6.36], [12.75, 4.72, 1.31], [10.3, 8.55, 5.44], [9.5, 6.68, 6.76], [14.47, 13.42, 10.42], [10.41, 11.72, 7.04], [3.96, 5.73, 14.01], [11.28, 5.94, 7.95], [2.43, 1.94, 4.09]], "Se": [[8.9, 10.27, 5.96], [14.1, 6.27, 0.21], [14.35, 3.07, 1.47], [5.59, 3.08, 8.18], [5.91, 6.29, 2.94], [0.89, 9.97, 1.57], [13.4, 12.71, 0.88], [11.45, 13.19, 5.67], [14.05, 2.64, 9.26], [11.16, 12.6, 12.57], [14.63, 5.27, 6.72], [11.0, 0.82, 9.96], [7.74, 7.1, 8.07], [1.63, 11.82, 13.43], [8.9, 4.98, 5.43], [9.52, 1.0, 3.49], [0.2, 9.57, 10.64], [12.57, 12.55, 9.65], [6.94, 0.47, 10.82], [0.62, 14.24, 8.58], [14.73, 11.1, 7.05], [11.48, 9.22, 8.52], [3.08, 1.38, 10.76], [10.22, 4.13, 8.87], [9.06, 12.91, 8.39], [11.67, 2.19, 6.34], [10.19, 6.73, 13.29], [1.77, 4.18, 4.08], [4.24, 14.3, 7.45], [4.64, 2.1, 4.73], [14.17, 0.04, 12.08], [1.43, 3.56, 12.98], [13.97, 6.1, 10.86], [1.7, 2.26, 7.14], [3.0, 5.31, 1.27], [9.28, 8.05, 3.47], [8.54, 9.68, 10.95], [3.33, 12.14, 10.31], [5.68, 7.21, 14.48], [5.49, 4.16, 11.46]], "Te": [[2.92, 7.18, 5.27], [6.4, 10.28, 9.73], [0.9, 13.22, 4.23], [12.59, 5.52, 3.71], [7.46, 12.53, 13.49], [14.51, 9.0, 5.66], [6.0, 3.76, 14.02], [12.62, 10.09, 4.01], [11.89, 1.27, 2.46], [2.87, 8.38, 7.71], [6.7, 10.86, 1.5], [3.35, 13.69, 2.72], [2.03, 7.63, 13.24], [3.51, 10.75, 4.2], [4.87, 9.51, 13.69], [7.96, 13.09, 2.66], [9.85, 13.0, 14.79], [6.71, 3.84, 2.47], [12.14, 3.76, 12.67], [3.76, 10.97, 6.89], [8.27, 5.7, 11.98], [5.49, 6.11, 5.44], [7.98, 14.79, 7.01], [4.49, 8.73, 11.04], [9.1, 8.77, 14.5], [10.65, 1.7, 13.81], [6.04, 0.11, 1.82], [11.55, 8.94, 0.89], [2.62, 5.16, 9.59], [6.39, 0.28, 13.62], [13.37, 1.05, 4.82], [5.95, 9.45, 3.78], [2.79, 1.47, 1.65], [12.94, 9.32, 13.28], [9.0, 4.69, 1.23]]}}, "density": {"method": "The volume that VASP's r²SCAN+rVV10 gave after the learned potential's quench.", "known_error": "It was about 4% under the measured density in 32 chalcogenide glasses and films.", "g_per_cm3": 4.61}, "thermal_conductivity": {"method": "Calculated by the harmonic theory of Allen and Feldman, in r²SCAN+rVV10 without spin, by our plane-wave PAW DFT code. That relaxed the cell's atoms again at its volume, to 0.003 eV/Å, and found its force constants by perturbation theory, at 300 eV and Γ. They were interpolated to 4×4×4 wavevectors, with the long-ranged forces of the Born charges. A mode's diffusivity sums its couplings to the others by the heat flux, and we gave that sum's delta function a Gaussian's standard deviation of 0.35 meV, which is four spacings of the lower half of the modes. The modes have Bose–Einstein statistics, and the structure is frozen at every temperature. Anharmonicity, the long free paths of sound waves, any electrons' heat and a film's interfaces are left out.", "known_error": "It usually reads low, and it failed its check on changes. For about 35 chalcogenide glasses and films at room temperature, it gave a median of about 0.75 of the measured value, and 0.6 to 1.15 for eight in ten. Most bulk selenides read about 0.7, as did Ge₂Sb₂Te₅, the best-measured film, while one laboratory's films and two Te-rich glasses mostly read high. It followed the changes among bulk Ge–Ga–Se glasses, but among like tellurides it did worse than assuming none. Other temperatures are unchecked, and many such glasses soften or crystallise below 600 K.", "cautions": ["Some of these results are doubtful; see the notes after them."], "at_300_k_w_per_m_k": 0.132, "along_x_y_and_z_at_300_k_w_per_m_k": [0.117, 0.129, 0.15], "by_temperature_w_per_m_k": {"100 K": 0.123, "150 K": 0.128, "200 K": 0.13, "250 K": 0.132, "300 K": 0.132, "400 K": 0.133, "500 K": 0.133, "600 K": 0.133}, "notes_on_the_results": {"cautions": ["In this cell, some interpolated modes away from Γ are imaginary, and are left out."]}}, "dielectric_response": {"method": "Perturbation theory in r²SCAN+rVV10 by our DFT code, on one shifted k-point, with the ions' part from the harmonic modes at Γ. One soft mode can dominate that part in a cell.", "known_error": "These weren't checked against measurements, and defect levels in a quenched cell's gap can inflate them. In 99 chalcogenide cells the electronic constant was a median 6% above that of a method in VASP, and the static one 9%. In this cell, the program warned that the k-points may be too few for this response.", "electronic_dielectric_constant": 10.0, "static_dielectric_constant": 16.9, "mean_born_charges_e": {"Ge": 2.45, "P": 1.32, "Se": -1.21, "Te": -0.05}}, "run_times": ["r²SCAN+rVV10 relaxation, perturbation theory with a field and Allen–Feldman sums in our DFT code (100 atoms): 1,026 s on 16 vCPUs (AMD EPYC)."]}